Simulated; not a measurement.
{"formula": "YRu3Si2", "space_group": "P6/mmm", "property": "shifts of the vibrations at Γ with pressure", "method": {"name": "harmonic modes at Γ, from force constants by displacements in r²SCAN, in cells with 2% less and more volume, with the shape and atoms relaxed, in the same magnetic order", "program": "The DFT code, with our own scripts for the modes and their slopes", "known_error": "In our only test on a metal, Sb, the slope was nearly twice the measured one, while in 14 insulators without moments, half of 62 measured slopes, all under 10 cm⁻¹ per GPa, were met within 0.4."}, "notes": ["A Grüneisen parameter is −d ln ν/d ln V, and a slope is that times the frequency over the bulk modulus, both at zero pressure and 0 K.", "In our tests, two codes' Grüneisen parameters differed by up to 0.15 for lines above 170 cm⁻¹, and mostly by up to 0.4 for those from 90 to 150, and none under 90 was compared. For a line near 90 cm⁻¹ that pressure softens fast, they were −5.9 and −4.4.", "In our tests on 20 non-magnetic metals in r²SCAN, 1.5 times the k-points along each axis changed the highest line's Grüneisen parameter by 3% or less in 18, and by 10 and 14% in the other two.", "The k-points can move a metal's low modes far: in our tests a denser mesh raised one by half in one metal, and made a large imaginary one real in another."], "caution": "Some of these results are doubtful; see the notes after them.", "values": {"highest_mode_slope_cm-1_per_GPa": 4.8, "highest_mode_gruneisen_parameter": 2.12, "least_gruneisen_parameter_of_modes_from_50_cm-1": -0.3, "modes": [{"frequency_cm-1": 93, "symmetry": "A2u", "allowed_in": "infrared", "gruneisen_parameter": 2.3, "slope_cm-1_per_GPa": 1.1, "kinetic_energy_and_motion": "Y 80%, Ru 16%"}, {"frequency_cm-1": 102, "symmetry": "E1u", "allowed_in": "infrared", "gruneisen_parameter": 1.0, "slope_cm-1_per_GPa": 0.5, "kinetic_energy_and_motion": "Ru 80%, Si 17%"}, {"frequency_cm-1": 107, "symmetry": "B1u", "allowed_in": "neither Raman nor infrared", "gruneisen_parameter": -0.3, "slope_cm-1_per_GPa": -0.2, "kinetic_energy_and_motion": "Ru 100%"}, {"frequency_cm-1": 124, "symmetry": "E1u", "allowed_in": "infrared", "gruneisen_parameter": 3.3, "slope_cm-1_per_GPa": 2.1, "kinetic_energy_and_motion": "Y 73%, Ru 26%"}, {"frequency_cm-1": 160, "symmetry": "E2u", "allowed_in": "neither Raman nor infrared", "gruneisen_parameter": 2.1, "slope_cm-1_per_GPa": 1.8, "kinetic_energy_and_motion": "Ru 100%"}, {"frequency_cm-1": 262, "symmetry": "E1u", "allowed_in": "infrared", "gruneisen_parameter": 2.36, "slope_cm-1_per_GPa": 3.2, "kinetic_energy_and_motion": "Si 69%, Ru 27%; stretches Ru–Si"}, {"frequency_cm-1": 295, "symmetry": "B2u", "allowed_in": "neither Raman nor infrared", "gruneisen_parameter": 2.28, "slope_cm-1_per_GPa": 3.5, "kinetic_energy_and_motion": "Ru 100%"}, {"frequency_cm-1": 302, "symmetry": "E2g", "allowed_in": "Raman", "gruneisen_parameter": 1.25, "slope_cm-1_per_GPa": 2.0, "kinetic_energy_and_motion": "Si 100%; stretches Ru–Si"}, {"frequency_cm-1": 432, "symmetry": "B1g", "allowed_in": "neither Raman nor infrared", "gruneisen_parameter": 1.73, "slope_cm-1_per_GPa": 3.9, "kinetic_energy_and_motion": "Si 100%; stretches Ru–Si"}, {"frequency_cm-1": 441, "symmetry": "A2u", "allowed_in": "infrared", "gruneisen_parameter": 2.12, "slope_cm-1_per_GPa": 4.8, "kinetic_energy_and_motion": "Si 84%, Ru 16%; stretches Ru–Si"}], "bulk_modulus_GPa": 192, "percent_change_of_axes_for_1_percent_of_volume": {"a": 0.4, "c": 0.2}}, "structure": {"cell": {"a": 5.52, "c": 3.63}, "sites": [["Y", "1a", 0, 0, 0], ["Ru", "3g", 0.5, 0, 0.5], ["Si", "2c", "1/3", "2/3", 0]], "relaxed_in": "r²SCAN", "starting_structure": "a calculated one from the Materials Project"}, "ground_state": {"method": "r²SCAN", "program": "dft", "energy_above_hull_meV_per_atom": 113, "magnetic_order": "ferromagnetic", "kind_of_order_is_decided_in_this_method": false}, "notes_on_the_results": {"notes": ["If it's really a metal, free electrons largely hide the infrared lines.", "Its harmonic spectrum, by frozen waves, has a mode of 113i cm⁻¹ at A, so the crystal may distort at 0 K, and all of this is for the undistorted structure. r²SCAN can invent an imaginary mode in a magnetic metal: in our test it gave a stable ferromagnet (hcp Co) a large one, in two programs.", "The remaining notes are on the crystal's structure and ground state.", "The magnetic order is undecided, since the lowest states are too close to rank with confidence. DFT often gives a metal weak moments that the real one lacks, so this one's may not be real.", "The ground state leaves out spin–orbit coupling, which is strong on Ru, and can change or remove the moments, and with them the order and any gap."]}, "run_times": {"this_property": ["r²SCAN relaxation in a fixed cell, 7 runs (6 atoms, 1,134 k-points, spin-polarised, 1 step): 8 to 17 s each on 16 vCPUs (AMD EPYC), summing to 70 s.", "r²SCAN finite-difference Γ-point phonons with their ground state, 3 runs (6 atoms, 1,134 k-points, spin-polarised): 2.1 to 2.3 min each on 16 vCPUs (AMD EPYC), summing to 6.6 min.", "Together these used 2.1 vCPU-hours."]}}